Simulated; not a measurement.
{"formula": "La2Co3PdAs4", "space_group": "P-4m2", "property": "altermagnetism and spin splitting", "method": {"name": "r²SCAN", "program": "dft", "known_error": "Its classing of a given order agreed with a second analysis for all 137 antiferromagnets in our tests, so it is as sure as the calculated order and structure."}, "notes": ["These values belong to the calculated collinear order, which may well not be the real one, and another order would have others.", "The remaining notes are on the crystal's structure and ground state.", "r²SCAN puts the magnetic metals Cr, Fe and Co too low in energy beside many of their compounds, so one that has been made can seem unstable, most of all where that element is among its competing phases.", "r²SCAN can give a metal moments that are too large, or that the real one lacks, and can choose the wrong order."], "caution": "The crystal's structure or ground state is in some doubt; see the notes after the results.", "structure": {"cell": {"a": 4.262, "c": 9.615}, "sites": [["La", "2g", 0, 0.5, 0.2578], ["Co", "1a", 0, 0, 0], ["Co", "2g", 0, 0.5, 0.6055], ["Pd", "1b", 0.5, 0.5, 0], ["As", "1c", 0.5, 0.5, 0.5], ["As", "1d", 0, 0, 0.5], ["As", "2g", 0, 0.5, 0.8531]], "relaxed_in": "r²SCAN", "starting_structure": "a calculated one from the Alexandria database"}, "values": {"is_altermagnet": false, "largest_spin_moment_within_a_sphere_μB": 1.71}, "ground_state": {"method": "r²SCAN", "program": "dft", "energy_above_hull_meV_per_atom": 40, "magnetic_order": "antiferromagnetic", "kind_of_order_is_decided_in_this_method": false}, "notes_on_the_results": {"notes": ["In the calculated order, spins are opposed in all of the Co1–Co1 pairs at 4.26 Å and in none at 6.03 Å. An element's sites are numbered as they come in the structure. The real crystal's pattern can be another.", "It isn't an altermagnet, since a translation takes one spin's atoms to the other's, which makes the two spins' bands the same at every k-point. None of the orders that were searched is one.", "The remaining notes are on the crystal's structure and ground state.", "The magnetic order is undecided, since the lowest states are too close to rank with confidence."]}}